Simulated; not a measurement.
{"formula": "C2H6O2N4", "space_group": "P2_1/c", "property": "spin–orbit splittings at the band edges", "method": {"name": "r²SCAN with spin–orbit coupling", "program": "dft", "known_error": "In our tests on 11 semiconductors with no atom heavier than tellurium, r²SCAN's split-off energies were typically 5% under the measured ones (in Carrier and Wei, arXiv:cond-mat/0403409), while its gaps are usually too narrow, and its spin splittings have had only one test against measurement (Sakano et al., arXiv:1205.3005)."}, "notes": ["The bands, and so the gap, were made self-consistent with spin–orbit coupling, with no atom moved.", "The crystal has an inversion, which with time reversal keeps every level twofold, so no band's spins are split.", "Coordinates of k are in the reciprocal axes of the conventional cell.", "The remaining notes are on the crystal's structure and ground state.", "In a crystal of molecules, the gap in r²SCAN+rVV10 was typically 35 to 45% narrower than by G₀W₀ in our tests."], "values": {"r²SCAN_gap_without_the_coupling_eV": 3.3, "r²SCAN_gap_with_the_coupling_eV": 3.3, "valence_top_at": "near k = (0.28, 0, −0.36)", "conduction_bottom_at": "Γ", "valence_spin_splitting_meV": 0, "valence_spin_splitting_coefficient_α_eV_Å": 0, "conduction_spin_splitting_meV": 0, "conduction_spin_splitting_coefficient_α_eV_Å": 0}, "structure": {"cell": {"a": 3.583, "b": 11.352, "c": 5.366, "beta": 91.02}, "sites": [["C", "4e", 0.0466, 0.058, 0.066], ["H", "4e", 0.1729, 0.1859, 0.4763], ["H", "4e", 0.3381, 0.5403, 0.8279], ["H", "4e", 0.4549, 0.6904, 0.1937], ["O", "4e", 0.0692, 0.6535, 0.5129], ["N", "4e", 0.2579, 0.0423, 0.27], ["N", "4e", 0.3923, 0.1362, 0.4172]], "relaxed_in": "r²SCAN+rVV10", "starting_structure": "a measured one from the Crystallography Open Database"}, "ground_state": {"method": "r²SCAN+rVV10", "program": "dft", "energy_above_hull_meV_per_atom": 226, "magnetic_order": "none"}, "notes_on_the_results": {"notes": ["Without the coupling, neither edge is a threefold level that lies clear of the other bands, so no split-off energy is given.", "The remaining notes are on the crystal's structure and ground state.", "Its volume ends 11% smaller than in the measured structure from which it began. The calculation leaves out thermal and zero-point expansion."]}, "run_times": {"this_property": ["r²SCAN single point (28 atoms, 42 k-points): 13 s on 4 vCPUs (Intel Xeon).", "r²SCAN single point (28 atoms, 198 k-points): 10 s on 16 vCPUs (Intel Xeon).", "r²SCAN single point with band energies, 2 runs (28 atoms, 42 k-points): 3 s (bands at 32 k-points) and 19 s (bands at 109 k-points) on 16 vCPUs.", "r²SCAN+SOC single point with band energies (28 atoms, 42 k-points, with a search for the band edges over many further k-points): 21 s on 16 vCPUs (Intel Xeon).", "Together these used 15 vCPU-minutes."]}}